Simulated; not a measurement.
{"film": "amorphous In–Zn oxide (In:Zn = 1:3)", "defect": "two H in an oxygen vacancy", "method": "Plane-wave PAW DFT in VASP 6.6.1, with the potentials In_d, Ga_d_GW, Zn, O and H, at 450 eV, in a periodic amorphous cell of about 72 metal atoms, made self-consistent at the one k-point (¼, ¼, ¼). Each run begins with a rough one in PBEsol, which in a charged cell gives a BRMIX warning, as it starts from neutral atoms. Every run is a single point at a structure that r²SCAN relaxed in our DFT code, in a cell that a learned potential had quenched. A defect's structure is a minimum from a search about one site. It needn't be the lowest there, nor its charge the stable one. The cell has one defect for about 100 O, and a uniform background cancels any charge. Its O are matched to the perfect film's by the least movement, which also names any vacant site, and a distance from the defect is from the nearest of that site and its H. r²SCAN and LAK are meta-GGAs, and HSE06 is a screened hybrid. A quadrupole coupling, as NMR sees it, is C_Q = eQV_zz/h, where V_zz is the largest principal value in size of the electric field gradient at the nucleus, with the atoms at rest and no spin. η is that tensor's asymmetry, from 0 to 1, and near 1 the sign of C_Q means little. Q is 2.85783 for ²H, −25.58 for ¹⁷O, 772 for ¹¹⁵In, 107 for ⁷¹Ga and 122 for ⁶⁷Zn, in mb (Pyykkö, Mol. Phys. 116, 1328, 2018), the last good to 8%. The cores are frozen, so their polarisation is left out. The atoms described are any H, any hydroxyl's O, the nearest metal to any H on metal and, where electrons are trapped, the nearby metal or pair of metals whose spheres gain most s electrons in r²SCAN. Beside an H, those must also match the metals that hold the electrons in our DFT code. If that leaves no O or no metal, the most changed one is added, which is that within 4 Å whose 1s level the defect moves most, up or down. In, Ga and Zn count as bonded to O within 2.65, 2.35 and 2.5 Å, and to H within 2.45, 2.2 and 2.25, and H to O within 1.3.", "film's_making": "The film is modelled by 7 cubic, periodic and stoichiometric cells of 153 atoms, with no surface and no hydrogen of their own. A learned potential cooled each from a melt, at 30 K/ps from 1,900 to 700 K, at no pressure. Most compositions were cooled more slowly, but those like this one then tend to crystallise. 3 more of this film's cells were dropped for beginning to crystallise. r²SCAN relaxed the cells to zero pressure, though a cube keeps a shear stress of about 1 GPa, and aged them: it put a vacancy (neutral, and +2) or a proton at each O, or a hydride beside each metal atom, relaxed, undid that and relaxed again, and kept any form that was over 0.04 eV lower with no O–O or metal–metal bond. A wider search can still find lower ones. A sputtered or ALD film isn't made so, and its structure may differ.", "known_errors": "Against PySCF's r²SCAN with all electrons in 11 small molecules, the gradients at In, Ga and Zn were on average 10 to 12% too small with the usual potentials, and 2 to 4% with semicore ones, which free the next s and p shells. With either they were about 4% too small at O, and 3% too large at H. In four cells of amorphous InGaZnO₄, semicore potentials raised In's by 10%, Ga's by 9% and Zn's by 4%. No value here is corrected for that. In five defects' cells with the usual potentials, a cutoff of 600 eV or four k-points moved an element's in r²SCAN by under 1% on average. No larger cell was tried, and no second code has repeated a film.", "lab_check": "Against seven measured couplings of Zn, Ga and O in crystalline oxides and hydroxides, r²SCAN's median miss was 20%, which misses our bar of 15%, LAK's 20% and HSE06's 18%. r²SCAN's were 20 to 26% too small at three Ga, 43% at the one Zn, and up to 17% too large at three O. With semicore potentials, which we tried afterwards, its median miss was 18%. We found none at In or H, or in a film.", "series": "Quadrupole couplings: pairs of H in oxygen vacancies in amorphous In–Zn oxide (In:Zn = 1:3)", "cell": {"name": "cell 3, site 77", "atoms_with_no_defect": "In18 Zn54 O81", "side_Å": 12.39, "film's_density_g/cm³": 6.03}, "charge": "0", "hydrogen_is": "two H on metals", "metals_about_the_vacant_site_in_the_perfect_film": "In2Zn2", "atoms_within_4_Å_of_the_defect_or_described_below,_by_their_numbers_in_this_cell,_xyz_in_Å": "the vacant site: -0.24 -1.40 -0.12; H 152: 0.00 0.00 0.00; H 153: -0.77 -2.03 0.03; Zn 52: -0.50 -2.03 1.60; Zn 39: -1.15 1.09 -0.43; Zn 36: -2.47 -2.12 -0.18; In 0: 1.63 0.09 0.84; In 4: 1.40 -2.80 -1.16; O 73: 0.05 1.84 -1.78; O 138: 0.80 -1.29 -2.47; O 78: 0.54 -0.67 2.48; O 141: -2.71 0.03 0.00; O 132: 0.08 -4.37 -1.06; O 123: -2.29 -2.44 -2.20; O 150: -2.44 -4.19 0.10; O 75: 2.39 -1.93 0.42; Zn 22: -0.68 -4.69 0.80; O 106: 0.25 -3.72 2.16; O 82: 2.60 1.04 -0.79; O 87: 1.32 2.19 1.48; Zn 25: 1.39 2.69 -0.59; Zn 46: -1.00 -1.32 -3.17; O 91: -2.00 -2.08 2.99; Zn 21: -0.53 2.44 2.08; In 14: 1.79 0.60 -2.70; O 113: -1.71 2.82 0.45; In 9: -1.82 -4.62 -2.03; O 77: -4.36 -1.96 0.56; O 146: -1.79 1.26 3.01; Zn 35: -3.24 0.85 1.82; Zn 49: -1.08 -0.45 3.64; Zn 64: -1.44 2.32 -2.93", "about_this_form": ["The film doesn't go back once this defect is undone, so its changes include a lasting rearrangement."], "nuclei": [{"nucleus": "²H of atom 152", "is": "an H on metal", "neighbours_(and_how_many_O_each_metal_has)": "Zn at 1.64 Å (3 O), In at 1.84 Å (5 O); nearest O at 2.56 and 2.62 Å; H at 2.17 Å", "C_Q_MHz": {"r²SCAN": 0.076, "LAK": 0.078, "HSE06": 0.079}, "η": {"r²SCAN": 0.23, "LAK": 0.23, "HSE06": 0.23}}, {"nucleus": "²H of atom 153", "is": "an H on metal", "neighbours_(and_how_many_O_each_metal_has)": "Zn at 1.59 Å (3 O), Zn at 1.72 Å (4 O); nearest O at 2.71 and 2.73 Å; H at 2.17 Å", "C_Q_MHz": {"r²SCAN": 0.051, "LAK": 0.052, "HSE06": 0.052}, "η": {"r²SCAN": 0.93, "LAK": 0.92, "HSE06": 0.96}}, {"nucleus": "¹⁷O of atom 113", "is": "the most changed O within 4 Å", "neighbours_(and_how_many_O_each_metal_has)": "Zn at 1.99 Å (4 O), Zn at 2.01 Å (4 O), Zn at 2.03 Å (3 O), Zn at 2.04 Å (4 O)", "from_the_defect_Å": 3.33, "in_the_perfect_film": "Zn at 1.92 Å (4 O), Zn at 1.96 Å (4 O), Zn at 2.01 Å (4 O), Zn at 2.15 Å (4 O)", "moved_from_there_Å": 0.19, "in_the_perfect_film_in_r²SCAN": {"C_Q_MHz": 3.26, "η": 0.28}, "C_Q_MHz": {"r²SCAN": 4.02, "LAK": 3.77, "HSE06": 4.17}, "η": {"r²SCAN": 0.55, "LAK": 0.57, "HSE06": 0.55}}, {"nucleus": "⁶⁷Zn of atom 39", "is": "the nearest metal to an H on metal", "neighbours": "O at 1.94, 1.96 and 2.03 Å; H at 1.64 Å; nearest metal Zn at 2.79 Å", "from_the_defect_Å": 1.64, "in_the_perfect_film": "O at 1.92, 1.96, 2.04 and 2.15 Å; nearest metal Zn at 2.83 Å", "moved_from_there_Å": 0.16, "in_the_perfect_film_in_r²SCAN": {"C_Q_MHz": -25.1, "η": 0.67}, "C_Q_MHz": {"r²SCAN": 30.3, "LAK": 31.0, "HSE06": 30.8}, "η": {"r²SCAN": 0.51, "LAK": 0.49, "HSE06": 0.55}}, {"nucleus": "⁶⁷Zn of atom 52", "is": "the nearest metal to an H on metal", "neighbours": "O at 1.93, 1.94 and 2.04 Å; H at 1.59 Å; nearest metal Zn at 2.64 Å", "from_the_defect_Å": 1.59, "in_the_perfect_film": "O at 1.92, 1.93, 1.95 and 1.99 Å; nearest metal Zn at 2.63 Å", "moved_from_there_Å": 0.07, "in_the_perfect_film_in_r²SCAN": {"C_Q_MHz": -14.8, "η": 0.79}, "C_Q_MHz": {"r²SCAN": 17.9, "LAK": 18.3, "HSE06": 18.4}, "η": {"r²SCAN": 0.78, "LAK": 0.79, "HSE06": 0.82}}], "other_atoms_within_4_Å": {"columns": "the atom (and its neighbours), its distance from the defect in Å, C_Q in MHz in the perfect film in r²SCAN, the same here in r²SCAN, LAK and HSE06, and η here in r²SCAN", "rows": ["Zn 36 (4 O and 1 H, was 5 O) 1.72 15.1 13.7 14.2 13.8 0.47", "In 0 (5 O and 1 H, was 6 O) 1.84 283 126 128 132 0.37", "In 4 (4 O, was 5 O) 2.40 119 -157 -157 -165 0.37", "O 73 (InZn3) 2.56 -2.21 -2.69 -2.56 -2.79 0.94", "O 138 (In2Zn, was In2Zn2) 2.58 3.19 4.84 4.50 5.08 0.40", "O 78 (In2Zn2) 2.62 3.53 3.30 3.05 3.50 0.76", "O 141 (InZn3) 2.71 2.04 1.96 1.84 2.05 0.88", "O 132 (In2Zn2) 2.71 2.94 -3.53 -3.33 -3.76 0.89", "O 123 (InZn3) 2.73 1.31 1.20 1.14 1.28 0.55", "O 150 (InZn3) 2.73 -2.51 -2.79 -2.68 -2.90 0.78", "O 75 (In3, was In4) 2.74 3.34 -4.23 -3.96 -4.51 0.69", "Zn 22 (4 O) 2.77 21.7 20.4 20.9 21.1 0.37", "O 106 (InZn3) 2.91 2.25 2.02 1.90 2.13 0.90", "O 82 (In2Zn2) 2.91 2.12 1.63 1.45 1.77 0.48", "O 87 (In2Zn2, was InZn3) 2.96 -2.19 -2.51 -2.42 -2.55 0.79", "Zn 25 (4 O) 3.08 -24.9 -26.0 -26.4 -27.2 0.73", "Zn 46 (4 O) 3.15 16.3 20.4 20.8 20.8 0.30", "O 91 (InZn3) 3.21 -1.65 -1.75 -1.64 -1.91 0.52", "Zn 21 (4 O) 3.25 13.8 -15.6 -15.9 -16.2 0.81", "In 14 (6 O) 3.30 121 -120 -121 126 0.99", "In 9 (6 O) 3.48 -165 -161 -160 -167 0.93", "O 77 (In2Zn2) 3.63 1.97 -1.35 -1.27 -1.50 0.66", "O 146 (Zn4) 3.72 1.26 -0.47 -0.42 -0.49 0.77", "Zn 35 (4 O) 3.81 25.1 25.1 25.6 25.3 0.60", "Zn 49 (4 O) 3.82 14.0 16.5 16.9 16.9 0.48", "Zn 64 (4 O) 4.00 16.0 13.8 14.1 14.0 0.74"]}, "run_times": ["r²SCAN ground state, with core levels and field gradients, in VASP, 2 runs (153 to 154 atoms): 362 s each on 16 vCPUs (AMD EPYC, Intel Xeon).", "LAK ground state, with core levels and field gradients, in VASP (154 atoms): 476 s on 16 vCPUs (Intel Xeon).", "HSE06 ground state, with core levels and field gradients, in VASP (154 atoms): 2,341 s on 16 vCPUs (AMD EPYC)."]}